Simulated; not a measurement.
{"formula": "HfNi15Zn4", "space_group": "P4/mmm", "property": "plasma frequency and Fermi velocity", "method": {"name": "r²SCAN", "program": "The DFT code and BoltzTraP2 26.3.1", "known_error": "In our tests on 28 metals, its plasma frequencies missed the measured ones by 13% in the median and were mostly too high, most of all in the magnets Fe and FeSn, at 1.7 and 2.6 times the measured."}, "notes": ["BoltzTraP2 interpolated the bands from 255 irreducible k-points. The sums over the Fermi surface are at 300 K, without spin–orbit coupling. The plasma frequency is Drude's, unscreened. All electrons are taken to have one mean free path λ, which isn't calculated. Correlations that make electrons heavier are left out.", "These are the figures of the magnetic order that is given, and can change much with that order.", "The remaining notes are on the crystal's structure and ground state.", "r²SCAN can give a metal moments that are too large, or that the real one lacks, and can choose the wrong order."], "caution": "The crystal's structure or ground state is in some doubt; see the notes after the results.", "structure": {"cell": {"a": 3.59, "c": 17.603}, "sites": [["Hf", "1a", 0, 0, 0], ["Ni", "1c", 0.5, 0.5, 0], ["Ni", "2e", 0, 0.5, 0.5], ["Ni", "2h", 0.5, 0.5, 0.2056], ["Ni", "2h", 0.5, 0.5, 0.4022], ["Ni", "4i", 0, 0.5, 0.1081], ["Ni", "4i", 0, 0.5, 0.3039], ["Zn", "2g", 0, 0, 0.2066], ["Zn", "2g", 0, 0, 0.4019]], "relaxed_in": "r²SCAN", "starting_structure": "a calculated one from the Alexandria database"}, "values": {"plasma_frequency_eV": 3.55, "rms_fermi_velocity_1e5_m_per_s": 3.0, "resistivity_times_mean_free_path_1e-16_ohm_m2": 14.3, "lowest_plasma_frequency_eV": 2.45, "highest_plasma_frequency_eV": 3.99, "resistivity_times_mean_free_path_along_best_axis_1e-16_ohm_m2": 11.0, "resistivity_times_mean_free_path_along_worst_axis_1e-16_ohm_m2": 36.8, "spin_polarisation_of_current_percent": 23}, "ground_state": {"method": "r²SCAN", "program": "dft", "energy_above_hull_meV_per_atom": 23, "magnetic_order": "ferromagnetic", "kind_of_order_is_decided_in_this_method": false}, "notes_on_the_results": {"notes": ["The plasma frequency is 3.99 eV in the ab plane and 2.45 along c, with a root mean square of 3.55.", "The resistivity times λ is 11.0 × 10⁻¹⁶ Ω m² in the ab plane and 36.8 along c, with a harmonic mean of 14.3.", "The mean plasma frequency is 2.78 eV for the majority spin and 2.21 eV for the minority spin, which add in squares. In these sums the two spins have 0.11 and 0.50 states per eV and atom, with root-mean-square velocities of 5.54 and 2.06 × 10⁵ m/s. With one relaxation time, the current's spin polarisation is 23%, in favour of the majority spin.", "The remaining notes are on the crystal's structure and ground state.", "The magnetic order is undecided, since the lowest states are too close to rank with confidence."]}, "run_times": {"this_property": ["r²SCAN single point with band energies, 8 runs (20 atoms, 968 k-points, spin-polarised): from 51 s (bands at 128 k-points) to 4.2 min (bands at 160 k-points) on 16 vCPUs, summing to 18 min.", "BoltzTraP2, band interpolation and Boltzmann transport, 3 runs (20 atoms, 36 bands): from 8 s (45 irreducible k-points) to 10 s (255 irreducible k-points) on 4 vCPUs (AMD EPYC), summing to 27 s.", "Together these used 4.8 vCPU-hours."]}}